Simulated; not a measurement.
{"material": "Pb(001) on HfSi₂(101) (C49 structure)", "family": "metal films on silicides and a germanide", "design": {"metal": "Pb(001)", "substrate": "HfSi2(101)"}, "interface": "Pb(001) on HfSi₂(101) (C49 structure)", "metal_structure": "fcc", "model": "A clean film on a clean face, at 0 K. It is strained to a common cell with at least six of its atoms to a layer, and never to a smaller one or a multiple of that, even where the two lattices match, so it usually meets the face at many different sites. The work of adhesion is the work to part them, or twice the metal's surface energy if that is less. The contact angle follows from it by the Young–Dupré equation.", "method": "r²SCAN+rVV10 with PAW at 450 eV, in the DFT code. The learned potential PET-MAD searched for the face's reconstruction and the film's placing, and DFT relaxed the lowest that it found, with the ceramic's lower half held and the film's outer layers rigid. There is no dipole correction. Each material's crystal and surface energy, and an insulator's band edges, were calculated once beforehand, and aren't among this design's timed runs.", "check_against_measurements": {"summary": "No measurement of wetting was found for these crystals, so the values are unchecked. On insulating oxides and halides, the same method's changes were 0.73 J/m² off, against 0.84 for predicting none.", "properties": {}}, "work_of_adhesion_J_per_m2": 0.93, "work_to_part_J_per_m2": 1.19, "work_to_part_before_sides_relax_J_per_m2": 1.38, "work_to_part_by_PET_MAD_J_per_m2": 0.92, "given_back_as_sides_relax_J_per_m2": {"film": 0.13, "ceramic": 0.06}, "contact_angle_degrees": 0, "metal_surface_energy_J_per_m2": 0.47, "ceramic_surface_energy_mean_of_both_faces_J_per_m2": 1.95, "first_layer_above_highest_ceramic_atom_angstrom": 2.17, "first_layer_to_nearest_ceramic_atom": {"Pb–Hf": {"least_angstrom": 3.05, "mean_angstrom": 3.5, "film_atoms": 6, "film_atoms_near_the_least": 2, "near_means_within_angstrom": 0.35}, "Pb–Si": {"least_angstrom": 2.82, "mean_angstrom": 3.05, "film_atoms": 6, "film_atoms_near_the_least": 4, "near_means_within_angstrom": 0.35}}, "in_the_top_angstrom_of_a_cell_of_the_bare_face": "4 Si and 2 Hf", "area_angstrom2": 74.9, "film_principal_strains": [0.0402, -0.0225], "angle_as_laid_between_film_shortest_in_plane_bond_and_face_shortest_repeat_degrees": 43.2, "k_mesh": [5, 2, 1], "crystals": ["HfSi₂ is indexed in Cmcm, with a = 3.652 Å, b = 14.527 Å, c = 3.636 Å, as DFT relaxed it. It started from the Crystallography Open Database's entry 1538646, which PET-MAD relaxed first."], "structure_relaxed_by_PET_MAD": {"cell_angstrom": [[5.153, 0.0, 0.0], [0.0, 14.527, 0.0], [0.0, 0.0, 28.778]], "elements": ["Hf", "Hf", "Si", "Si", "Si", "Si", "Hf", "Si", "Si", "Hf", "Si", "Si", "Hf", "Hf", "Si", "Si", "Si", "Si", "Hf", "Hf", "Si", "Si", "Si", "Si", "Hf", "Hf", "Si", "Si", "Si", "Si", "Hf", "Hf", "Si", "Si", "Si", "Si", "Hf", "Si", "Si", "Hf", "Si", "Si", "Pb", "Pb", "Pb", "Pb", "Pb", "Pb", "Pb", "Pb", "Pb", "Pb", "Pb", "Pb", "Pb", "Pb", "Pb", "Pb", "Pb", "Pb", "Pb", "Pb", "Pb", "Pb", "Pb", "Pb"], "positions_angstrom": [[0.655, 8.735, 5.807], [3.231, 13.056, 5.807], [0.662, 13.846, 5.5], [3.239, 7.946, 5.5], [0.725, 3.735, 5.818], [3.301, 3.53, 5.82], [1.899, 1.503, 6.955], [1.894, 6.382, 6.636], [1.949, 10.889, 6.901], [4.474, 5.761, 6.955], [4.47, 0.881, 6.636], [4.525, 10.902, 6.9], [3.26, 8.751, 8.207], [0.684, 13.039, 8.206], [3.286, 13.832, 8.241], [0.71, 7.957, 8.241], [3.227, 3.634, 8.236], [0.65, 3.629, 8.235], [4.534, 1.532, 9.508], [1.958, 5.732, 9.508], [4.534, 6.486, 9.508], [1.958, 0.777, 9.508], [4.534, 10.891, 9.508], [1.958, 10.899, 9.508], [0.638, 8.764, 10.822], [3.221, 13.031, 10.825], [0.624, 13.805, 10.781], [3.187, 7.968, 10.797], [0.682, 3.631, 10.78], [3.263, 3.629, 10.786], [1.995, 1.535, 12.036], [4.572, 5.73, 12.032], [2.019, 6.328, 12.336], [4.6, 0.868, 12.29], [1.943, 10.892, 12.088], [4.518, 10.906, 12.095], [3.232, 8.741, 13.281], [3.2, 13.991, 13.525], [3.136, 3.764, 13.265], [0.669, 13.048, 13.261], [0.619, 7.816, 13.456], [0.569, 3.522, 13.265], [3.44, 11.719, 15.309], [6.024, 9.641, 15.586], [3.496, 16.556, 15.561], [6.018, 14.212, 16.061], [3.495, 21.545, 15.853], [6.124, 19.251, 15.805], [6.016, 11.83, 18.294], [3.436, 9.498, 18.203], [6.098, 16.756, 18.077], [3.437, 14.166, 18.208], [6.017, 21.735, 18.156], [3.532, 19.094, 18.128], [3.463, 11.866, 20.802], [6.04, 9.445, 20.802], [3.463, 16.708, 20.802], [6.04, 14.287, 20.802], [3.463, 21.551, 20.802], [6.04, 19.13, 20.802], [6.04, 11.866, 23.278], [3.463, 9.445, 23.278], [6.04, 16.708, 23.278], [3.463, 14.287, 23.278], [6.04, 21.551, 23.278], [3.463, 19.13, 23.278]]}, "structure_relaxed_by_DFT": {"cell_angstrom": [[5.153, 0.0, 0.0], [0.0, 14.527, 0.0], [0.0, 0.0, 28.778]], "elements": ["Hf", "Hf", "Si", "Si", "Si", "Si", "Hf", "Si", "Si", "Hf", "Si", "Si", "Hf", "Hf", "Si", "Si", "Si", "Si", "Hf", "Hf", "Si", "Si", "Si", "Si", "Hf", "Hf", "Si", "Si", "Si", "Si", "Hf", "Hf", "Si", "Si", "Si", "Si", "Hf", "Si", "Si", "Hf", "Si", "Si", "Pb", "Pb", "Pb", "Pb", "Pb", "Pb", "Pb", "Pb", "Pb", "Pb", "Pb", "Pb", "Pb", "Pb", "Pb", "Pb", "Pb", "Pb", "Pb", "Pb", "Pb", "Pb", "Pb", "Pb"], "positions_angstrom": [[0.655, 8.735, 5.807], [3.231, 13.056, 5.807], [0.662, 13.846, 5.5], [3.239, 7.946, 5.5], [0.725, 3.735, 5.818], [3.301, 3.53, 5.82], [1.899, 1.503, 6.955], [1.894, 6.382, 6.636], [1.949, 10.889, 6.901], [4.474, 5.761, 6.955], [4.47, 0.881, 6.636], [4.525, 10.902, 6.9], [3.26, 8.751, 8.207], [0.684, 13.039, 8.206], [3.286, 13.832, 8.241], [0.71, 7.957, 8.241], [3.227, 3.634, 8.236], [0.65, 3.629, 8.235], [4.534, 1.532, 9.508], [1.958, 5.732, 9.508], [4.534, 6.486, 9.508], [1.958, 0.777, 9.508], [4.534, 10.891, 9.508], [1.958, 10.899, 9.508], [0.656, 8.768, 10.831], [3.237, 13.039, 10.829], [0.642, 13.799, 10.783], [3.21, 7.984, 10.799], [0.681, 3.638, 10.783], [3.256, 3.626, 10.794], [2.009, 1.532, 12.056], [4.58, 5.731, 12.053], [2.034, 6.386, 12.305], [4.625, 0.834, 12.27], [1.962, 10.901, 12.094], [4.534, 10.913, 12.104], [3.242, 8.759, 13.293], [3.218, 13.986, 13.519], [3.098, 3.816, 13.292], [0.678, 13.042, 13.283], [0.635, 7.843, 13.441], [0.519, 3.471, 13.278], [3.454, 11.708, 15.329], [6.047, 9.615, 15.63], [3.509, 16.546, 15.489], [6.013, 14.221, 16.093], [3.549, 21.46, 15.825], [6.2, 19.154, 15.796], [6.003, 11.842, 18.282], [3.432, 9.431, 18.157], [6.118, 16.776, 18.12], [3.441, 14.189, 18.182], [6.032, 21.648, 18.119], [3.577, 19.063, 18.169], [3.469, 11.857, 20.71], [6.046, 9.436, 20.71], [3.469, 16.699, 20.71], [6.046, 14.278, 20.71], [3.469, 21.542, 20.71], [6.046, 19.12, 20.71], [6.046, 11.857, 23.187], [3.469, 9.436, 23.187], [6.046, 16.699, 23.187], [3.469, 14.278, 23.187], [6.046, 21.542, 23.187], [3.469, 19.12, 23.187]]}, "work_of_adhesion_is_capped": "The calculated work to part is larger than the metal's own work of cohesion, so the work of adhesion is the latter. The work to part is the interface's, and a margin of under about 0.1 J/m² doesn't settle which would break first.", "run_times": ["search of a film's placings with PET-MAD (66 atoms): 34 s on 16 vCPUs (Intel Xeon).", "r²SCAN+rVV10 relaxation of a slab, 5 runs (24 to 66 atoms): 38 to 182 s each on 16 vCPUs (Intel Xeon)."]}